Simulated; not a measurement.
{"formula": "MgCoRhSi", "space_group": "F-43m", "property": "plasma frequency and Fermi velocity", "method": {"name": "r²SCAN", "program": "The DFT code and BoltzTraP2 26.3.1", "known_error": "In our tests on 28 metals, its plasma frequencies missed the measured ones by 13% in the median and were mostly too high, most of all in the magnets Fe and FeSn, at 1.7 and 2.6 times the measured."}, "notes": ["BoltzTraP2 interpolated the bands from 189 irreducible k-points. The sums over the Fermi surface are at 300 K, without spin–orbit coupling, averaged over magnetic domains. The plasma frequency is Drude's, unscreened. All electrons are taken to have one mean free path λ, which isn't calculated. Correlations that make electrons heavier are left out.", "These are the figures of the magnetic order that is given, and can change much with that order.", "The remaining notes are on the crystal's structure and ground state.", "r²SCAN puts the magnetic metals Cr, Fe and Co too low in energy beside many of their compounds, so one that has been made can seem unstable, most of all where that element is among its competing phases.", "r²SCAN can give a metal moments that are too large, or that the real one lacks, and can choose the wrong order."], "structure": {"cell": {"a": 5.839}, "sites": [["Mg", "4a", 0, 0, 0], ["Co", "4c", 0.25, 0.25, 0.25], ["Rh", "4d", 0.75, 0.75, 0.75], ["Si", "4b", 0.5, 0.5, 0.5]], "relaxed_in": "r²SCAN", "starting_structure": "a calculated one from the Open Quantum Materials Database"}, "values": {"plasma_frequency_eV": 4.36, "rms_fermi_velocity_1e5_m_per_s": 5.84, "resistivity_times_mean_free_path_1e-16_ohm_m2": 16.4}, "ground_state": {"method": "r²SCAN", "program": "dft", "energy_above_hull_meV_per_atom": 73, "magnetic_order": "antiferromagnetic"}, "notes_on_the_results": {"notes": ["On their own k-mesh, these sums have 0.26 states per eV and atom at the Fermi level."]}, "run_times": {"this_property": ["r²SCAN single point with band energies, 3 runs (8 atoms, 2,048 k-points, spin-polarised): from 26 s (bands at 84 k-points) to 30 s (bands at 189 k-points) on 16 vCPUs (Intel Xeon), summing to 84 s.", "BoltzTraP2, band interpolation and Boltzmann transport, 2 runs (8 atoms, 10 bands): 12 s (84 irreducible k-points) and 12 s (189 irreducible k-points) on 4 vCPUs (AMD EPYC).", "Together these used 24 vCPU-minutes."]}}